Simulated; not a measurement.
{"formula": "MoFeSb", "space_group": "F-43m", "property": "magnetocrystalline anisotropy and orbital moments", "method": {"name": "r²SCAN with spin–orbit coupling, by second variation with a local stand-in for r²SCAN's exchange–correlation kernel in the spins' response", "program": "dft", "known_error": "We haven't tested its orbital moments against measurements."}, "notes": ["Orbital moments are means over a site's atoms, within atomic spheres, in second variation, and positive where parallel to the atom's spin.", "The finest k-mesh has 729 points, with 41 empty bands and a smearing of 0.1 eV.", "The remaining notes are on the crystal's structure and ground state.", "r²SCAN puts the magnetic metals Cr, Fe and Co too low in energy beside many of their compounds, so one that has been made can seem unstable, most of all where that element is among its competing phases.", "r²SCAN can give a metal moments that are too large, or that the real one lacks, and can choose the wrong order."], "values": {"anisotropy_constant_MJ_per_m3": null, "spin_magnetisation_T": 0.22, "orbital_moments_μB": {"spins along a": {"Mo": -0.025, "Fe": 0.006}}}, "structure": {"cell": {"a": 5.856}, "sites": [["Mo", "4a", 0, 0, 0], ["Fe", "4c", 0.25, 0.25, 0.25], ["Sb", "4b", 0.5, 0.5, 0.5]], "relaxed_in": "r²SCAN", "starting_structure": "a calculated one from the Open Quantum Materials Database"}, "ground_state": {"method": "r²SCAN", "program": "dft", "energy_above_hull_meV_per_atom": 229, "magnetic_order": "ferromagnetic"}, "notes_on_the_results": {"notes": ["Spin–orbit coupling is added to the collinear state by second variation. In r²SCAN the spin moments within atomic spheres are Mo 0.69, Fe 0.10 μB.", "The crystal and its order are cubic, so to second order in the coupling no direction is favoured. The fourth-order constant that is left isn't calculated. In a metal it is usually some hundredths of a MJ/m³, but can be much more where an atom has a large orbital moment."]}, "run_times": {"this_property": ["r²SCAN single point with force-theorem magnetic anisotropy (3 atoms, 9×9×9 k-mesh, spin-polarised): 43 s on 4 vCPUs (Intel Xeon)."]}}